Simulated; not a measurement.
{"formula": "Sr3Te4O11", "space_group": "P-1", "property": "orbital make-up of the electronic states", "method": {"name": "r²SCAN, with Löwdin's projections of the states", "program": "our DFT code", "known_error": "In our tests on 61 crystals, our DFT code and VASP agreed within 0.05 eV on a centre and 1 point on a share nine times in ten, but another choice of orbitals often changes a share by 10 to 60% of itself, and typically moves a centre by 0.1 eV, or by 0.3 for an early metal's d and 0.7 for a metal's p."}, "notes": ["Our DFT code projects the states on free atoms' orbitals, made orthogonal by Löwdin's method, and our own script averages over energy, so counts and shares are approximate.", "A shell's centre is the mean energy of the middle 80% of its filled states, over all its element's atoms, and its marks are the means around their 10% and 90% points. Its count includes its share of the bonds, so a formally empty shell has one too.", "What a shell has below the lowest energy that is counted, as in the 2s bands of N, O and F, is left out, so its count can be short.", "Energies are from the valence-band top, and states are counted down to −12 eV, or −17 for Te 5s. A shell may have gaps between its marks, so its centre is a mean and needn't be a level. Weight in a distant band can pull a mark far out, and the centre too.", "The shares of the highest filled and the lowest empty state are means over any states that are degenerate with them. Those within 0.3 eV can differ, since a flatter band nearby can outweigh that state.", "The rest of the states lies in shells that aren't named, such as most elements' outer s, or in no orbital, as between the atoms. Most metals' empty p shells aren't projected on, so their neighbours' counts and shares take in part of that weight.", "The empty d shell of Sr is projected on for the shares, and not for the counts.", "The d shell of Sr is wide enough to take in part of the neighbours' states, so its weight in the filled states can be too high.", "These states are calculated without spin–orbit coupling, which would split Te 5p.", "The remaining notes are on the crystal's structure and ground state.", "A measured crystal that otherwise matches it is reported with a distortion to a lower symmetry, which the calculated one lacks.", "The gap in r²SCAN is typically 20 to 30% too narrow, by our tests."], "values": {"filled_shells": {"Te 5s": {"electrons_per_atom": 1.3, "centre_eV": -8.05, "lower_mark_eV": -10.1, "upper_mark_eV": -1.0}, "Te 5p": {"electrons_per_atom": 2.0, "centre_eV": -3.95, "lower_mark_eV": -6.0, "upper_mark_eV": -1.1}, "O 2p": {"electrons_per_atom": 5.1, "centre_eV": -2.21, "lower_mark_eV": -5.1, "upper_mark_eV": -0.7}}, "shares_within_0.3_eV_of_the_valence_band_top_percent": {"O 2p": 67, "Te 5p": 16, "Te 5s": 12, "Sr 4d": 2, "the rest": 3}, "shares_within_0.3_eV_of_the_conduction_band_bottom_percent": {"Te 5p": 50, "O 2p": 25, "Sr 4d": 4, "Te 5s": 3, "the rest": 19}, "shares_of_the_highest_filled_state_percent": {"O 2p": 67, "Te 5p": 16, "Te 5s": 12, "Sr 4d": 2, "the rest": 3}, "shares_of_the_lowest_empty_state_percent": {"Te 5p": 49, "O 2p": 23, "Sr 4d": 6, "Te 5s": 3, "the rest": 20}}, "structure": {"cell": {"a": 7.538, "b": 9.309, "c": 9.587, "alpha": 97.95, "beta": 109.67, "gamma": 101.84}, "sites": [["Sr", "2i", 0.1366, 0.4201, 0.1777], ["Sr", "2i", 0.2956, 0.5414, 0.6155], ["Sr", "2i", 0.3093, 0.0316, 0.1189], ["Te", "2i", 0.0138, 0.7521, 0.2735], ["Te", "2i", 0.077, 0.8592, 0.7005], ["Te", "2i", 0.4596, 0.1959, 0.547], ["Te", "2i", 0.4966, 0.6899, 0.0393], ["O", "2i", 0.0084, 0.9361, 0.8595], ["O", "2i", 0.026, 0.6489, 0.0988], ["O", "2i", 0.0474, 0.605, 0.3857], ["O", "2i", 0.1679, 0.2853, 0.4055], ["O", "2i", 0.1989, 0.7253, 0.7983], ["O", "2i", 0.2978, 0.3593, 0.8088], ["O", "2i", 0.3085, 0.8616, 0.333], ["O", "2i", 0.3967, 0.3185, 0.1101], ["O", "2i", 0.4296, 0.1014, 0.8945], ["O", "2i", 0.4395, 0.597, 0.3732], ["O", "2i", 0.4794, 0.8092, 0.6243]], "relaxed_in": "r²SCAN", "starting_structure": "a calculated one from the Alexandria database"}, "ground_state": {"method": "r²SCAN", "program": "our DFT code", "energy_above_hull_meV_per_atom": 0, "magnetic_order": "none"}, "run_times": {"this_property": ["Our DFT code, r²SCAN single point with density of states, 2 runs (36 atoms, 36 k-points, 392-point k-mesh for the density of states): 2.8 to 3.3 min each on 16 vCPUs (AMD EPYC).", "Of these, the runs added for the analysis of the shells (methods run: r²SCAN) used 53 vCPU-minutes.", "Of these, the runs added for the analysis of the band edges (methods run: r²SCAN) used 44 vCPU-minutes.", "A calculation may also rest on runs that weren't added for it."]}}